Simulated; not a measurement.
{"series": "A radical breaks one of a surface atom's bonds (the etchant: I; the surface: Si(100)-(2×1), with one I on each dimer atom; the site: 1; the atom's end groups: I; the atom's bonds to the solid: 3; the atom that the radical attacks: the reacting one; the kind of bond: one to the solid)", "what_changes": "the bond", "about": "These values are gathered from the members' own records, and the series may have further members that aren't given here. A pair of members is compared in the methods that have both. The methods disagree on it if two put it in opposite orders, each by more than any stated margin, and it's otherwise too close to tell if one is within that margin. Signs are counted likewise. A percentage is null where the mean size is within the margin. Agreement between methods doesn't show that they're right.", "quantities": [{"quantity": "the adsorption energy, in eV", "methods_and_checks": ["Plane-wave PAW DFT on slabs in the DFT code, with no zero-point terms. A learned potential proposed the structures, r²SCAN+rVV10 converged them, and any other method is a single point on those. For five abstractions of H from silanes and germane by H or Br atoms in the gas, whose measured activation energies are 0.03 to 0.22 eV, r²SCAN+rVV10 and HSE06-D3(BJ) gave no barrier, and CCSD(T) on r²SCAN+rVV10's paths was 67% too low, so all missed our mark. The highest step of one atom's removal didn't predict the measured activation energies of eight whole etches of Si and SiO₂, and missed our mark. Three of those, all by halogens or their atoms, had a stage for which no path to a stable product was found, and the other five were off by 0.8 eV on average (about 80%). RPBE has no dispersion term, so can put a state that dispersion binds, as it does a large adsorbed molecule, far too high. The methods' agreement is therefore also counted without it."], "members": [{"member": "to *Si (a back bond)", "note": "Its own record lists a doubt. Its layer is crowded, and the value includes that strain or its relief.", "r²SCAN+rVV10": -0.55, "HSE06-D3(BJ)": -0.55, "rev-vdW-DF2": -0.63, "RPBE": -0.26}, {"member": "to *SiI (a dimer bond)", "note": "Its own record lists a doubt. One of its states has partly filled levels, and so no true spin state. Its layer is crowded, and the value includes that strain or its relief. In its product one of the surface's halogens bridges two atoms.", "r²SCAN+rVV10": -0.55, "HSE06-D3(BJ)": -0.58, "rev-vdW-DF2": -0.62, "RPBE": -0.24}], "agreement": {"margin": 0.03, "all methods but RPBE": {"on_each_member's_sign": {"agree": 2, "disagree": 0}, "on_each_pair's_order": {"agree": 0, "disagree": 0, "too_close_to_tell": 1}}, "all methods": {"on_each_member's_sign": {"agree": 2, "disagree": 0}, "on_each_pair's_order": {"agree": 0, "disagree": 0, "too_close_to_tell": 1}}, "HSE06-D3(BJ) against r²SCAN+rVV10": {"on_each_member's_sign": {"agree": 2, "disagree": 0}, "on_each_pair's_order": {"agree": 0, "disagree": 0, "too_close_to_tell": 1}, "mean_difference": -0.015, "mean_absolute_difference_as_percent_of_the_mean_size": 2.7, "mean_absolute_difference_in_changes_between_members_as_percent_of_their_mean_size": null}, "rev-vdW-DF2 against r²SCAN+rVV10": {"on_each_member's_sign": {"agree": 2, "disagree": 0}, "on_each_pair's_order": {"agree": 0, "disagree": 0, "too_close_to_tell": 1}, "mean_difference": -0.075, "mean_absolute_difference_as_percent_of_the_mean_size": 13.6, "mean_absolute_difference_in_changes_between_members_as_percent_of_their_mean_size": null}, "RPBE against r²SCAN+rVV10": {"on_each_member's_sign": {"agree": 2, "disagree": 0}, "on_each_pair's_order": {"agree": 0, "disagree": 0, "too_close_to_tell": 1}, "mean_difference": 0.3, "mean_absolute_difference_as_percent_of_the_mean_size": 54.5, "mean_absolute_difference_in_changes_between_members_as_percent_of_their_mean_size": null}}}, {"quantity": "the reaction energy, in eV", "methods_and_checks": ["Plane-wave PAW DFT on slabs in the DFT code, with no zero-point terms. A learned potential proposed the structures, r²SCAN+rVV10 converged them, and any other method is a single point on those. For five abstractions of H from silanes and germane by H or Br atoms in the gas, whose measured activation energies are 0.03 to 0.22 eV, r²SCAN+rVV10 and HSE06-D3(BJ) gave no barrier, and CCSD(T) on r²SCAN+rVV10's paths was 67% too low, so all missed our mark. The highest step of one atom's removal didn't predict the measured activation energies of eight whole etches of Si and SiO₂, and missed our mark. Three of those, all by halogens or their atoms, had a stage for which no path to a stable product was found, and the other five were off by 0.8 eV on average (about 80%). RPBE has no dispersion term, so can put a state that dispersion binds, as it does a large adsorbed molecule, far too high. The methods' agreement is therefore also counted without it."], "members": [{"member": "to *Si (a back bond)", "note": "Its own record lists a doubt. Its layer is crowded, and the value includes that strain or its relief. It's to the lowest product found, which is at another bond or site than the path. The lowest product also has Si48–I73 formed, which its energy includes.", "r²SCAN+rVV10": 0.8, "HSE06-D3(BJ)": 0.54, "rev-vdW-DF2": 0.62, "RPBE": 1.68}, {"member": "to *SiI (a dimer bond)", "note": "Its own record lists a doubt. One of its states has partly filled levels, and so no true spin state. Its layer is crowded, and the value includes that strain or its relief. In its product one of the surface's halogens bridges two atoms.", "r²SCAN+rVV10": 0.98, "HSE06-D3(BJ)": 0.74, "rev-vdW-DF2": 0.72, "RPBE": 1.9}], "agreement": {"margin": 0.03, "all methods but RPBE": {"on_each_member's_sign": {"agree": 2, "disagree": 0}, "on_each_pair's_order": {"agree": 1, "disagree": 0}}, "all methods": {"on_each_member's_sign": {"agree": 2, "disagree": 0}, "on_each_pair's_order": {"agree": 1, "disagree": 0}}, "HSE06-D3(BJ) against r²SCAN+rVV10": {"on_each_member's_sign": {"agree": 2, "disagree": 0}, "on_each_pair's_order": {"agree": 1, "disagree": 0}, "mean_difference": -0.25, "mean_absolute_difference_as_percent_of_the_mean_size": 28.1, "mean_absolute_difference_in_changes_between_members_as_percent_of_their_mean_size": 11.1}, "rev-vdW-DF2 against r²SCAN+rVV10": {"on_each_member's_sign": {"agree": 2, "disagree": 0}, "on_each_pair's_order": {"agree": 1, "disagree": 0}, "mean_difference": -0.22, "mean_absolute_difference_as_percent_of_the_mean_size": 24.7, "mean_absolute_difference_in_changes_between_members_as_percent_of_their_mean_size": 44.4}, "RPBE against r²SCAN+rVV10": {"on_each_member's_sign": {"agree": 2, "disagree": 0}, "on_each_pair's_order": {"agree": 1, "disagree": 0}, "mean_difference": 0.9, "mean_absolute_difference_as_percent_of_the_mean_size": 101.1, "mean_absolute_difference_in_changes_between_members_as_percent_of_their_mean_size": 22.2}}}]}